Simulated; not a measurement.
{"formula": "Bi2ZnTiO6", "space_group": "Cm", "property": "spontaneous polarisation and its reversal", "method": {"name": "r²SCAN+rVV10, by the Berry phase along a path from a relaxed non-polar structure, at 0 K", "program": "Our DFT code, with our own scripts for that structure, the path, the branch and the barrier", "known_error": "In our tests on 22 ferroelectric phases, the polarisation at 0 K was typically 28% from the one measured at finite temperature and usually too high, by half or more in all five with barriers under 5 meV per atom. At worst it was 6.6 times the measured one in SrBi₂Ta₂O₉ and 3.5 times in Sn₂P₂S₆, or 1.9 and 2.3 times other published values, which we took up only after seeing those misses. No measurement tests the barrier or the field."}, "notes": ["The polarisation is the change from the reference, a non-polar structure halfway to the reversed crystal, on the one branch that the Berry phase follows over 6 points of a path from there to the crystal, which are interpolated and not relaxed. It is the charge that this route carries, and one that moves other atoms, or turns whole molecules, can give another size or the opposite sign.", "The components add as vectors along the cell's oblique axes, and so aren't projections.", "The reference was relaxed with its symmetry held, and is given with its own axes, origin and order of sites.", "The reference is the top of the path. Another route could be easier.", "The ideal field comes from the path's steepest slope of the energy against the polarisation, with the whole crystal turning over at once. Real crystals switch at far lower fields, by moving the walls between domains, if they don't break down first.", "Of three far references that were found, DFT was given only the two that a learned potential, PET-OMat, chose after relaxing each itself. No value here is the potential's.", "References were sought only in the crystal's primitive cell. An antipolar order that needs a larger cell wasn't tried, and could lie far lower, even below the crystal.", "Where a cation has a lone pair, as Pb, Bi and Sn can, r²SCAN can greatly overstate the polar distortion, as it did in PbTiO₃ and Sn₂P₂S₆.", "Spin–orbit coupling, which the path leaves out, may narrow the gap along it, and if it closes the gap the polarisation doesn't hold.", "The remaining notes are on the crystal's structure and ground state.", "The gap in r²SCAN+rVV10 is typically 20 to 30% too narrow, by our tests.", "With spin–orbit coupling a gap in r²SCAN+rVV10 is usually too narrow, so it needn't be nearer the real one than the gap without."], "caution": "Some of these results are doubtful; see the notes after them.", "structure": {"cell": {"a": 5.399, "b": 5.348, "c": 9.383, "beta": 90.9}, "sites": [["Bi", "2a", 0, 0, 0], ["Bi", "2a", 0.0687, 0, 0.534], ["Zn", "2a", 0.4973, 0, 0.7973], ["Ti", "2a", 0.4981, 0, 0.3105], ["O", "2a", 0.4569, 0, 0.5896], ["O", "2a", 0.4983, 0, 0.1291], ["O", "4b", 0.229, 0.2408, 0.3674], ["O", "4b", 0.2452, 0.2496, 0.8741]], "relaxed_in": "r²SCAN+rVV10", "starting_structure": "a calculated one from the Materials Project"}, "values": {"spontaneous_polarisation_μC_per_cm2": 154, "switching_barrier_upper_bound_meV_per_atom": 134, "polar_well_depth_upper_bound_meV_per_atom": 134, "ideal_switching_field_upper_bound_MV_per_cm": 22.8, "its_components_along_the_axes_μC_per_cm2": {"a": 41.8, "c": -147}, "quanta_between_branches_μC_per_cm2": {"a": 63.9, "c": 111}, "shifts_along_the_polarisation_Å": {"Bi1": 0.96, "Bi2": 1.0, "Zn": 0.65, "Ti": 0.53, "O1": 0.18, "O2": -0.06, "O3": -0.01, "O4": -0.05}, "reference_band_gap_eV": 0.64, "reference_energy_above_the_crystal_meV_per_atom": 134, "reference_structure": {"space_group": "C2/m", "cell": {"a": 5.794, "b": 5.429, "c": 7.942, "beta": 91.03}, "sites": [["Bi", "4i", 0.3964, 0, 0.7812], ["Zn", "2a", 0, 0, 0], ["Ti", "2c", 0, 0, 0.5], ["O", "4e", 0.25, 0.25, 0], ["O", "4f", 0.25, 0.25, 0.5], ["O", "4i", 0.0257, 0, 0.7423]]}}, "ground_state": {"method": "r²SCAN+rVV10", "program": "our DFT code", "energy_above_hull_meV_per_atom": 41, "magnetic_order": "none"}, "notes_on_the_results": {"notes": ["Those differ slightly, which adds to the error of any difference between the runs, and can by itself fail a check.", "The shifts of the crystal's sites run from the reference to the crystal, and are measured from the mean of the O atoms. The largest shift in any direction is 1.07 Å, of Bi.", "The path has a gap at every point that was calculated.", "The search went on to far references, which take a large shear, or a shift of over 1.2 Å for some atom or 0.56 Å as a root mean square. Their paths' values are printed only for comparison, since a real crystal may well not switch by so long a route.", "A far one, in space group P2/m, lies 219 meV per atom above the crystal. Its unrelaxed path's barrier is 346 meV per atom, and it carries 42.1 μC/cm².", "A far one, in space group P-1, lies 229 meV per atom above the crystal. It gives no firm polarisation, since on the way to it the gap closes, or falls under 0.15 eV, in r²SCAN+rVV10 (whose gaps are usually too narrow). Followed across the little gap that is left, its path gives a polarisation of 78.3 μC/cm² along [−0.51 0 1] and a barrier of at most 765 meV per atom, which are too unsure to be given as values.", "The remaining notes are on the crystal's structure and ground state.", "Only estimates put some other structures of this formula higher, so one may still be lower. They rest partly on a stored DFT result in VASP's r²SCAN+rVV10, shifted by a fit to the scale of our DFT code's r²SCAN+rVV10, and partly on structures that a learned potential relaxed, and DFT didn't."]}, "run_times": {"this_property": ["Our DFT code, r²SCAN+rVV10 relaxation, 6 runs (10 atoms): from 7 s (70 k-points, 2 steps) to 24 s (60 k-points, 20 steps) on 16 vCPUs (AMD EPYC), summing to 83 s.", "Our DFT code, r²SCAN+rVV10 single point, 2 runs (10 atoms): 17 s (300 k-points) and 21 s (280 k-points) on 4 vCPUs (AMD EPYC).", "Our DFT code, r²SCAN+rVV10 single point (10 atoms, 270 k-points): 11 s on 16 vCPUs (AMD EPYC).", "Our DFT code, r²SCAN+rVV10 single point with band energies, 4 runs (10 atoms): from 8 s (72 k-points, bands at 145 k-points) to 10 s (70 k-points, bands at 261 k-points) on 16 vCPUs (AMD EPYC), summing to 36 s.", "Our DFT code, r²SCAN+rVV10 single point with band energies, 4 runs (10 atoms): from 9 s (72 k-points, bands at 38 k-points) to 12 s (192 k-points, bands at 10 k-points) on 4 vCPUs (AMD EPYC), summing to 43 s.", "Our DFT code, r²SCAN+rVV10 single point with Berry-phase polarisation, 35 runs (10 atoms): from 9 s to 24 s (both of those: 500 k-points) on 16 vCPUs (AMD EPYC), summing to 9.3 min.", "The learned potential PET-OMat, screening of polarisation-switching paths (10 atoms, 3 paths): 12 s on 4 vCPUs (Intel Xeon).", "Our DFT code, r²SCAN+rVV10 single point with Berry-phase polarisation (10 atoms, 400 k-points): 54 s on 16 vCPUs (AMD EPYC).", "Together these used 3.4 vCPU-hours."]}}